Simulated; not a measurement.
{"formula": "MnB2S4O16", "space_group": "P2_1/c", "property": "infrared spectrum", "method": {"name": "r²SCAN+U (U = 1.7 eV on Mn), from the harmonic vibrations at Γ and the Born charges, with those charges from Berry phases, and with the electronic permittivity in HSE06", "program": "dft", "known_error": "In our tests of r²SCAN on 200 measured infrared and Raman lines of 41 crystals, half of the frequencies were within 1.6% and nine in ten within 7%, soft ones worst, but no intensity was compared with a measurement; none of those tests was on a magnet."}, "notes": ["In our tests HSE06's electronic permittivity was 5% below the measured one in MnO, and 7 to 25% below PBEsol+U's in four oxides.", "By symmetry, the optical modes are 33Ag + 33Bg, seen in Raman spectra alone; and 35Au + 34Bu, seen in infrared spectra alone.", "Only a few kinds of bond are examined in naming a mode's motion, so it may also stretch others.", "The lines are at their harmonic, transverse frequencies. Stability away from Γ wasn't calculated. Intensities are areas, averaged over directions and for a mole of the formula as it's written. A relative one has the largest as 100, and is null where symmetry forbids the line. Brackets give the direction of the field that is absorbed. Only the main shares of the kinetic energy are given.", "The remaining notes are on the crystal's structure and ground state.", "In our tests on oxides of divalent Mn or Ni, the gap in r²SCAN with a U was mostly too narrow, by up to 1.8 eV.", "r²SCAN+U can choose the wrong magnetic order, or give one to a crystal that really has none."], "values": {"infrared_active_lines": 69, "strongest_line_cm-1": 873, "its_intensity_km_per_mol": 3721, "total_intensity_km_per_mol": 17948, "highest_polar_longitudinal_frequency_cm-1": 1412, "lines": [{"frequency_cm-1": 54, "symmetry": "Bg", "relative_intensity": null, "raman_active": true, "kinetic_energy": "O 72%, S 24%"}, {"frequency_cm-1": 60, "symmetry": "Ag", "relative_intensity": null, "raman_active": true, "kinetic_energy": "O 78%, S 17%"}, {"frequency_cm-1": 62, "symmetry": "Au (∥ b)", "relative_intensity": 0, "raman_active": false, "kinetic_energy": "O 66%, S 23%"}, {"frequency_cm-1": 70, "symmetry": "Au (∥ b)", "relative_intensity": 0, "raman_active": false, "kinetic_energy": "O 80%"}, {"frequency_cm-1": 71, "symmetry": "Ag", "relative_intensity": null, "raman_active": true, "kinetic_energy": "O 83%"}, {"frequency_cm-1": 72, "symmetry": "Bu (⊥ b)", "relative_intensity": 0, "raman_active": false, "kinetic_energy": "O 80%"}, {"frequency_cm-1": 79, "symmetry": "Au (∥ b)", "relative_intensity": 0, "raman_active": false, "kinetic_energy": "O 51%, Mn 27%, S 19%"}, {"frequency_cm-1": 89, "symmetry": "Bg", "relative_intensity": null, "raman_active": true, "kinetic_energy": "O 85%"}, {"frequency_cm-1": 91, "symmetry": "Ag", "relative_intensity": null, "raman_active": true, "kinetic_energy": "O 70%, S 29%"}, {"frequency_cm-1": 100, "symmetry": "Bu (⊥ b)", "relative_intensity": 0, "raman_active": false, "kinetic_energy": "O 82%, Mn 16%"}, {"frequency_cm-1": 106, "symmetry": "Ag", "relative_intensity": null, "raman_active": true, "kinetic_energy": "O 90%"}, {"frequency_cm-1": 109, "symmetry": "Bu (⊥ b)", "relative_intensity": 0, "raman_active": false, "kinetic_energy": "O 46%, Mn 40%"}, {"frequency_cm-1": 117, "symmetry": "Au (∥ b)", "relative_intensity": 0, "raman_active": false, "kinetic_energy": "O 73%, S 20%"}, {"frequency_cm-1": 118, "symmetry": "Bg", "relative_intensity": null, "raman_active": true, "kinetic_energy": "O 95%"}, {"frequency_cm-1": 123, "symmetry": "Bu (⊥ b)", "relative_intensity": 0, "raman_active": false, "kinetic_energy": "Mn 52%, O 39%"}, {"frequency_cm-1": 128, "symmetry": "Bg", "relative_intensity": null, "raman_active": true, "kinetic_energy": "O 87%"}, {"frequency_cm-1": 131, "symmetry": "Au (∥ b)", "relative_intensity": 2, "raman_active": false, "kinetic_energy": "O 46%, Mn 38%, S 15%"}, {"frequency_cm-1": 139, "symmetry": "Ag", "relative_intensity": null, "raman_active": true, "kinetic_energy": "O 83%, S 16%"}, {"frequency_cm-1": 151, "symmetry": "Bu (⊥ b)", "relative_intensity": 0, "raman_active": false, "kinetic_energy": "O 73%"}, {"frequency_cm-1": 153, "symmetry": "Bg", "relative_intensity": null, "raman_active": true, "kinetic_energy": "O 86%"}, {"frequency_cm-1": 155, "symmetry": "Au (∥ b)", "relative_intensity": 2, "raman_active": false, "kinetic_energy": "O 58%, Mn 27%"}, {"frequency_cm-1": 158, "symmetry": "Ag", "relative_intensity": null, "raman_active": true, "kinetic_energy": "O 79%, S 20%"}, {"frequency_cm-1": 159, "symmetry": "Au (∥ b)", "relative_intensity": 0, "raman_active": false, "kinetic_energy": "O 53%, Mn 40%"}, {"frequency_cm-1": 165, "symmetry": "Bg", "relative_intensity": null, "raman_active": true, "kinetic_energy": "O 78%, S 20%"}, {"frequency_cm-1": 169, "symmetry": "Ag", "relative_intensity": null, "raman_active": true, "kinetic_energy": "O 85%, S 15%"}, {"frequency_cm-1": 173, "symmetry": "Bu (⊥ b)", "relative_intensity": 0, "raman_active": false, "kinetic_energy": "O 59%, S 22%, Mn 18%"}, {"frequency_cm-1": 180, "symmetry": "Bg", "relative_intensity": null, "raman_active": true, "kinetic_energy": "O 87%"}, {"frequency_cm-1": 185, "symmetry": "Au (∥ b)", "relative_intensity": 0, "raman_active": false, "kinetic_energy": "O 53%, Mn 39%"}, {"frequency_cm-1": 199, "symmetry": "Bg", "relative_intensity": null, "raman_active": true, "kinetic_energy": "O 72%, S 25%"}, {"frequency_cm-1": 203, "symmetry": "Bu (⊥ b)", "relative_intensity": 5, "raman_active": false, "kinetic_energy": "Mn 53%, O 45%"}, {"frequency_cm-1": 204, "symmetry": "Ag", "relative_intensity": null, "raman_active": true, "kinetic_energy": "O 81%, S 18%"}, {"frequency_cm-1": 212, "symmetry": "Au (∥ b)", "relative_intensity": 0, "raman_active": false, "kinetic_energy": "O 47%, Mn 47%"}, {"frequency_cm-1": 217, "symmetry": "Bu (⊥ b)", "relative_intensity": 3, "raman_active": false, "kinetic_energy": "O 49%, Mn 46%"}, {"frequency_cm-1": 239, "symmetry": "Bg", "relative_intensity": null, "raman_active": true, "kinetic_energy": "O 79%, S 20%"}, {"frequency_cm-1": 240, "symmetry": "Ag", "relative_intensity": null, "raman_active": true, "kinetic_energy": "O 83%, S 16%"}, {"frequency_cm-1": 240, "symmetry": "Au (∥ b)", "relative_intensity": 0, "raman_active": false, "kinetic_energy": "O 79%"}, {"frequency_cm-1": 242, "symmetry": "Bu (⊥ b)", "relative_intensity": 0, "raman_active": false, "kinetic_energy": "O 73%, S 19%"}, {"frequency_cm-1": 247, "symmetry": "Bu (⊥ b)", "relative_intensity": 0, "raman_active": false, "kinetic_energy": "O 83%"}, {"frequency_cm-1": 270, "symmetry": "Au (∥ b)", "relative_intensity": 0, "raman_active": false, "kinetic_energy": "O 68%, Mn 26%"}, {"frequency_cm-1": 283, "symmetry": "Au (∥ b)", "relative_intensity": 0, "raman_active": false, "kinetic_energy": "O 90%"}, {"frequency_cm-1": 289, "symmetry": "Ag", "relative_intensity": null, "raman_active": true, "kinetic_energy": "O 90%"}, {"frequency_cm-1": 290, "symmetry": "Bu (⊥ b)", "relative_intensity": 2, "raman_active": false, "kinetic_energy": "O 89%"}, {"frequency_cm-1": 294, "symmetry": "Bg", "relative_intensity": null, "raman_active": true, "kinetic_energy": "O 87%"}, {"frequency_cm-1": 296, "symmetry": "Au (∥ b)", "relative_intensity": 0, "raman_active": false, "kinetic_energy": "O 88%"}, {"frequency_cm-1": 298, "symmetry": "Bu (⊥ b)", "relative_intensity": 2, "raman_active": false, "kinetic_energy": "O 77%, S 15%"}, {"frequency_cm-1": 341, "symmetry": "Ag", "relative_intensity": null, "raman_active": true, "kinetic_energy": "O 78%"}, {"frequency_cm-1": 348, "symmetry": "Bg", "relative_intensity": null, "raman_active": true, "kinetic_energy": "O 70%, S 28%"}, {"frequency_cm-1": 353, "symmetry": "Au (∥ b)", "relative_intensity": 3, "raman_active": false, "kinetic_energy": "O 79%"}, {"frequency_cm-1": 360, "symmetry": "Ag", "relative_intensity": null, "raman_active": true, "kinetic_energy": "O 72%, S 24%"}, {"frequency_cm-1": 390, "symmetry": "Bu (⊥ b)", "relative_intensity": 0, "raman_active": false, "kinetic_energy": "O 92%"}, {"frequency_cm-1": 391, "symmetry": "Bg", "relative_intensity": null, "raman_active": true, "kinetic_energy": "O 87%"}, {"frequency_cm-1": 422, "symmetry": "Ag", "relative_intensity": null, "raman_active": true, "kinetic_energy": "O 82%, B 16%"}, {"frequency_cm-1": 425, "symmetry": "Bu (⊥ b)", "relative_intensity": 0, "raman_active": false, "kinetic_energy": "O 94%"}, {"frequency_cm-1": 432, "symmetry": "Bg", "relative_intensity": null, "raman_active": true, "kinetic_energy": "O 87%"}, {"frequency_cm-1": 437, "symmetry": "Ag", "relative_intensity": null, "raman_active": true, "kinetic_energy": "O 98%"}, {"frequency_cm-1": 439, "symmetry": "Bg", "relative_intensity": null, "raman_active": true, "kinetic_energy": "O 93%"}, {"frequency_cm-1": 441, "symmetry": "Au (∥ b)", "relative_intensity": 0, "raman_active": false, "kinetic_energy": "O 94%"}, {"frequency_cm-1": 445, "symmetry": "Bu (⊥ b)", "relative_intensity": 5, "raman_active": false, "kinetic_energy": "O 89%"}, {"frequency_cm-1": 451, "symmetry": "Au (∥ b)", "relative_intensity": 0, "raman_active": false, "kinetic_energy": "O 93%"}, {"frequency_cm-1": 462, "symmetry": "Bg", "relative_intensity": null, "raman_active": true, "kinetic_energy": "O 78%, B 16%"}, {"frequency_cm-1": 468, "symmetry": "Ag", "relative_intensity": null, "raman_active": true, "kinetic_energy": "O 88%"}, {"frequency_cm-1": 480, "symmetry": "Au (∥ b)", "relative_intensity": 0, "raman_active": false, "kinetic_energy": "O 93%"}, {"frequency_cm-1": 483, "symmetry": "Bu (⊥ b)", "relative_intensity": 8, "raman_active": false, "kinetic_energy": "O 86%"}, {"frequency_cm-1": 488, "symmetry": "Ag", "relative_intensity": null, "raman_active": true, "kinetic_energy": "O 90%"}, {"frequency_cm-1": 491, "symmetry": "Bg", "relative_intensity": null, "raman_active": true, "kinetic_energy": "O 85%"}, {"frequency_cm-1": 524, "symmetry": "Au (∥ b)", "relative_intensity": 1, "raman_active": false, "kinetic_energy": "O 65%, S 20%"}, {"frequency_cm-1": 534, "symmetry": "Bg", "relative_intensity": null, "raman_active": true, "kinetic_energy": "O 62%, S 25%"}, {"frequency_cm-1": 541, "symmetry": "Au (∥ b)", "relative_intensity": 0, "raman_active": false, "kinetic_energy": "O 77%, S 19%"}, {"frequency_cm-1": 547, "symmetry": "Bu (⊥ b)", "relative_intensity": 23, "raman_active": false, "kinetic_energy": "O 71%, S 23%"}, {"frequency_cm-1": 549, "symmetry": "Ag", "relative_intensity": null, "raman_active": true, "kinetic_energy": "O 72%, S 25%"}, {"frequency_cm-1": 560, "symmetry": "Bg", "relative_intensity": null, "raman_active": true, "kinetic_energy": "O 73%, S 21%"}, {"frequency_cm-1": 560, "symmetry": "Bu (⊥ b)", "relative_intensity": 0, "raman_active": false, "kinetic_energy": "O 74%, S 16%"}, {"frequency_cm-1": 564, "symmetry": "Ag", "relative_intensity": null, "raman_active": true, "kinetic_energy": "O 70%, S 25%"}, {"frequency_cm-1": 565, "symmetry": "Au (∥ b)", "relative_intensity": 1, "raman_active": false, "kinetic_energy": "O 70%, S 23%"}, {"frequency_cm-1": 571, "symmetry": "Ag", "relative_intensity": null, "raman_active": true, "kinetic_energy": "O 68%, S 24%"}, {"frequency_cm-1": 572, "symmetry": "Bu (⊥ b)", "relative_intensity": 4, "raman_active": false, "kinetic_energy": "O 75%, S 19%"}, {"frequency_cm-1": 582, "symmetry": "Bu (⊥ b)", "relative_intensity": 1, "raman_active": false, "kinetic_energy": "O 75%"}, {"frequency_cm-1": 586, "symmetry": "Au (∥ b)", "relative_intensity": 3, "raman_active": false, "kinetic_energy": "O 70%, S 28%"}, {"frequency_cm-1": 597, "symmetry": "Bg", "relative_intensity": null, "raman_active": true, "kinetic_energy": "O 86%"}, {"frequency_cm-1": 600, "symmetry": "Ag", "relative_intensity": null, "raman_active": true, "kinetic_energy": "O 66%, S 31%"}, {"frequency_cm-1": 611, "symmetry": "Bu (⊥ b)", "relative_intensity": 6, "raman_active": false, "kinetic_energy": "O 66%, S 26%"}, {"frequency_cm-1": 615, "symmetry": "Au (∥ b)", "relative_intensity": 0, "raman_active": false, "kinetic_energy": "O 85%"}, {"frequency_cm-1": 627, "symmetry": "Bu (⊥ b)", "relative_intensity": 0, "raman_active": false, "kinetic_energy": "O 67%, S 21%"}, {"frequency_cm-1": 629, "symmetry": "Bg", "relative_intensity": null, "raman_active": true, "kinetic_energy": "O 62%, S 28%"}, {"frequency_cm-1": 633, "symmetry": "Bg", "relative_intensity": null, "raman_active": true, "kinetic_energy": "O 67%, S 32%"}, {"frequency_cm-1": 639, "symmetry": "Au (∥ b)", "relative_intensity": 15, "raman_active": false, "kinetic_energy": "O 61%, S 31%"}, {"frequency_cm-1": 683, "symmetry": "Ag", "relative_intensity": null, "raman_active": true, "kinetic_energy": "O 71%, S 21%"}, {"frequency_cm-1": 688, "symmetry": "Bu (⊥ b)", "relative_intensity": 0, "raman_active": false, "kinetic_energy": "O 65%, S 35%"}, {"frequency_cm-1": 708, "symmetry": "Ag", "relative_intensity": null, "raman_active": true, "kinetic_energy": "O 81%, S 18%"}, {"frequency_cm-1": 711, "symmetry": "Au (∥ b)", "relative_intensity": 1, "raman_active": false, "kinetic_energy": "O 69%, S 30%"}, {"frequency_cm-1": 719, "symmetry": "Bg", "relative_intensity": null, "raman_active": true, "kinetic_energy": "O 82%, S 18%"}, {"frequency_cm-1": 839, "symmetry": "Ag", "relative_intensity": null, "raman_active": true, "kinetic_energy": "O 61%, B 38%", "motion": "stretches B–O"}, {"frequency_cm-1": 843, "symmetry": "Bg", "relative_intensity": null, "raman_active": true, "kinetic_energy": "O 62%, B 37%", "motion": "stretches B–O"}, {"frequency_cm-1": 860, "symmetry": "Ag", "relative_intensity": null, "raman_active": true, "kinetic_energy": "O 49%, B 41%"}, {"frequency_cm-1": 873, "symmetry": "Bu (⊥ b)", "relative_intensity": 100, "raman_active": false, "kinetic_energy": "O 69%, B 23%", "motion": "stretches B–O and S–O"}, {"frequency_cm-1": 882, "symmetry": "Au (∥ b)", "relative_intensity": 4, "raman_active": false, "kinetic_energy": "O 52%, B 40%"}, {"frequency_cm-1": 885, "symmetry": "Bu (⊥ b)", "relative_intensity": 17, "raman_active": false, "kinetic_energy": "O 52%, B 42%"}, {"frequency_cm-1": 889, "symmetry": "Bg", "relative_intensity": null, "raman_active": true, "kinetic_energy": "O 57%, B 34%"}, {"frequency_cm-1": 898, "symmetry": "Bu (⊥ b)", "relative_intensity": 11, "raman_active": false, "kinetic_energy": "O 61%, B 33%"}, {"frequency_cm-1": 900, "symmetry": "Au (∥ b)", "relative_intensity": 0, "raman_active": false, "kinetic_energy": "B 52%, O 36%"}, {"frequency_cm-1": 914, "symmetry": "Bg", "relative_intensity": null, "raman_active": true, "kinetic_energy": "B 48%, O 33%, S 19%"}, {"frequency_cm-1": 923, "symmetry": "Au (∥ b)", "relative_intensity": 44, "raman_active": false, "kinetic_energy": "O 75%, S 19%", "motion": "stretches S–O"}, {"frequency_cm-1": 925, "symmetry": "Ag", "relative_intensity": null, "raman_active": true, "kinetic_energy": "O 76%, S 20%", "motion": "stretches S–O"}, {"frequency_cm-1": 957, "symmetry": "Bu (⊥ b)", "relative_intensity": 1, "raman_active": false, "kinetic_energy": "B 47%, S 37%, O 15%"}, {"frequency_cm-1": 966, "symmetry": "Bg", "relative_intensity": null, "raman_active": true, "kinetic_energy": "O 68%, B 22%", "motion": "stretches B–O and S–O"}, {"frequency_cm-1": 973, "symmetry": "Au (∥ b)", "relative_intensity": 2, "raman_active": false, "kinetic_energy": "O 70%, S 24%", "motion": "stretches S–O"}, {"frequency_cm-1": 982, "symmetry": "Ag", "relative_intensity": null, "raman_active": true, "kinetic_energy": "O 37%, S 33%, B 30%", "motion": "stretches S–O"}, {"frequency_cm-1": 990, "symmetry": "Ag", "relative_intensity": null, "raman_active": true, "kinetic_energy": "B 71%, S 17%", "motion": "stretches B–O"}, {"frequency_cm-1": 991, "symmetry": "Au (∥ b)", "relative_intensity": 17, "raman_active": false, "kinetic_energy": "B 72%, S 15%", "motion": "stretches B–O"}, {"frequency_cm-1": 992, "symmetry": "Bg", "relative_intensity": null, "raman_active": true, "kinetic_energy": "O 41%, S 33%, B 26%", "motion": "stretches S–O"}, {"frequency_cm-1": 1014, "symmetry": "Bu (⊥ b)", "relative_intensity": 38, "raman_active": false, "kinetic_energy": "O 73%, B 18%", "motion": "stretches B–O and S–O"}, {"frequency_cm-1": 1022, "symmetry": "Ag", "relative_intensity": null, "raman_active": true, "kinetic_energy": "O 74%, B 16%", "motion": "stretches S–O and B–O"}, {"frequency_cm-1": 1033, "symmetry": "Au (∥ b)", "relative_intensity": 23, "raman_active": false, "kinetic_energy": "O 67%, B 23%", "motion": "stretches B–O and S–O"}, {"frequency_cm-1": 1106, "symmetry": "Bg", "relative_intensity": null, "raman_active": true, "kinetic_energy": "O 82%, S 16%", "motion": "stretches S–O"}, {"frequency_cm-1": 1108, "symmetry": "Bu (⊥ b)", "relative_intensity": 23, "raman_active": false, "kinetic_energy": "O 67%, S 21%", "motion": "stretches S–O"}, {"frequency_cm-1": 1116, "symmetry": "Ag", "relative_intensity": null, "raman_active": true, "kinetic_energy": "O 91%", "motion": "stretches S–O"}, {"frequency_cm-1": 1125, "symmetry": "Bg", "relative_intensity": null, "raman_active": true, "kinetic_energy": "O 65%, S 20%, B 15%", "motion": "stretches S–O and B–O"}, {"frequency_cm-1": 1146, "symmetry": "Au (∥ b)", "relative_intensity": 0, "raman_active": false, "kinetic_energy": "O 78%", "motion": "stretches S–O and B–O"}, {"frequency_cm-1": 1155, "symmetry": "Bu (⊥ b)", "relative_intensity": 1, "raman_active": false, "kinetic_energy": "O 71%, S 27%", "motion": "stretches S–O"}, {"frequency_cm-1": 1175, "symmetry": "Ag", "relative_intensity": null, "raman_active": true, "kinetic_energy": "O 64%, S 23%", "motion": "stretches S–O"}, {"frequency_cm-1": 1186, "symmetry": "Au (∥ b)", "relative_intensity": 6, "raman_active": false, "kinetic_energy": "O 66%, S 34%", "motion": "stretches S–O"}, {"frequency_cm-1": 1197, "symmetry": "Au (∥ b)", "relative_intensity": 14, "raman_active": false, "kinetic_energy": "O 68%, S 24%", "motion": "stretches S–O"}, {"frequency_cm-1": 1201, "symmetry": "Bg", "relative_intensity": null, "raman_active": true, "kinetic_energy": "O 58%, B 25%, S 17%", "motion": "stretches S–O and B–O"}, {"frequency_cm-1": 1203, "symmetry": "Bu (⊥ b)", "relative_intensity": 1, "raman_active": false, "kinetic_energy": "O 63%, S 21%, B 16%", "motion": "stretches S–O"}, {"frequency_cm-1": 1219, "symmetry": "Bu (⊥ b)", "relative_intensity": 7, "raman_active": false, "kinetic_energy": "O 61%, B 21%, S 19%", "motion": "stretches S–O and B–O"}, {"frequency_cm-1": 1228, "symmetry": "Bg", "relative_intensity": null, "raman_active": true, "kinetic_energy": "O 65%, S 31%", "motion": "stretches S–O"}, {"frequency_cm-1": 1232, "symmetry": "Ag", "relative_intensity": null, "raman_active": true, "kinetic_energy": "O 67%, S 31%", "motion": "stretches S–O"}, {"frequency_cm-1": 1308, "symmetry": "Ag", "relative_intensity": null, "raman_active": true, "kinetic_energy": "O 54%, S 45%", "motion": "stretches S–O"}, {"frequency_cm-1": 1323, "symmetry": "Au (∥ b)", "relative_intensity": 14, "raman_active": false, "kinetic_energy": "O 54%, S 46%", "motion": "stretches S–O"}, {"frequency_cm-1": 1327, "symmetry": "Bu (⊥ b)", "relative_intensity": 37, "raman_active": false, "kinetic_energy": "O 53%, S 46%", "motion": "stretches S–O"}, {"frequency_cm-1": 1357, "symmetry": "Bg", "relative_intensity": null, "raman_active": true, "kinetic_energy": "O 56%, S 44%", "motion": "stretches S–O"}, {"frequency_cm-1": 1363, "symmetry": "Ag", "relative_intensity": null, "raman_active": true, "kinetic_energy": "O 57%, S 43%", "motion": "stretches S–O"}, {"frequency_cm-1": 1367, "symmetry": "Bu (⊥ b)", "relative_intensity": 20, "raman_active": false, "kinetic_energy": "O 56%, S 44%", "motion": "stretches S–O"}, {"frequency_cm-1": 1372, "symmetry": "Au (∥ b)", "relative_intensity": 5, "raman_active": false, "kinetic_energy": "O 57%, S 43%", "motion": "stretches S–O"}, {"frequency_cm-1": 1397, "symmetry": "Bg", "relative_intensity": null, "raman_active": true, "kinetic_energy": "O 55%, S 45%", "motion": "stretches S–O"}]}, "structure": {"cell": {"a": 8.148, "b": 7.937, "c": 9.979, "beta": 119.12}, "sites": [["Mn", "2a", 0, 0, 0], ["B", "4e", 0.2792, 0.025, 0.6395], ["S", "4e", 0.0415, 0.5866, 0.8552], ["S", "4e", 0.4384, 0.1696, 0.1509], ["O", "4e", 0.0411, 0.744, 0.9264], ["O", "4e", 0.0671, 0.5965, 0.723], ["O", "4e", 0.1395, 0.512, 0.1907], ["O", "4e", 0.1935, 0.0311, 0.4698], ["O", "4e", 0.2928, 0.042, 0.0824], ["O", "4e", 0.3589, 0.1869, 0.7051], ["O", "4e", 0.4144, 0.6103, 0.1889], ["O", "4e", 0.4798, 0.7262, 0.4381]], "relaxed_in": "r²SCAN+U (U = 1.7 eV on Mn)", "starting_structure": "a calculated one from the Open Quantum Materials Database"}, "ground_state": {"method": "r²SCAN+U", "program": "dft", "energy_above_hull_meV_per_atom": 0, "magnetic_order": "antiferromagnetic"}, "notes_on_the_results": {"notes": ["The Born charges, as means over directions and each element's atoms, are 2.73 for Mn, 2.75 for B, 3.68 for S and −1.44 for O. A line's dipole needn't follow from the mean Born charges, since their principal values run from 2.16 to 3.28 for B and from −3.26 to −0.78 for O."]}, "run_times": {"this_property": ["r²SCAN+U finite-difference Γ-point phonons with their ground state (46 atoms, 3×3×3 k-mesh, spin-polarised): 57 min on 16 vCPUs (Intel Xeon).", "r²SCAN+U single point with Berry-phase polarisation, 70 runs (46 atoms, 3×3×3 k-mesh, spin-polarised): 22 s to 1.7 min each on 16 vCPUs, summing to 56 min.", "HSE06 single point (46 atoms, 6 k-points, spin-polarised): 48 s on 16 vCPUs (Intel Xeon).", "HSE06 DFPT permittivity and Born charges with their ground state (46 atoms, 6 k-points, further k-points of its own for the field's response, spin-polarised): 18 min on 32 vCPUs (Intel Xeon).", "Together these used 40 vCPU-hours."]}}